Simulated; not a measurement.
{"property": "adsorption energy beyond DFT", "adsorbate": "HfCl4", "adsorbate_name": "hafnium tetrachloride", "adsorbate_formula": "Cl4Hf", "surface": "θ-TaN(0001), with a full layer of NH in the places of the next N", "series": ["Adsorption of compounds of Hf on θ-TaN(0001), with a full layer of NH in the places of the next N, changing the ligands", "Adsorption of the compounds MCl4 on θ-TaN(0001), with a full layer of NH in the places of the next N, changing the central atom M", "Adsorption of HfCl4 on NHx-ended nitrides, changing the nitride"], "definition": "The energy of the slab with one adsorbate, less those of the relaxed clean slab and the free adsorbate, so that a negative one means binding. It has no zero-point, thermal or spin–orbit term.", "slab": "The slab was cut from the bulk crystal, with 7 atomic layers, and Ta outermost on both sides. The lowest 3 are held at the bulk's places. Its cell has 48 Ta, 48 N and 12 H, and one adsorbate on one side, which is 1.12 per nm².", "structures": "A value beyond DFT is from single points on r²SCAN+rVV10's lattice and structures, and not at its own minimum. The structure with the adsorbate is the lowest found in which it stays whole, from poses that learned potentials proposed. Its Hf is bonded to 2 N of the surface. It accepts 7 hydrogen bonds.", "methods": {"RPA": "Exact exchange and the RPA's correlation on PBEsol's orbitals, with PAW, cutoffs of 570 eV for the orbitals and 200 eV for the response, and the DFT code's own corrections for that cutoff and for the mesh. It takes the whole slab, without spin, in a cell 26 Å high, with a shifted 2×2 mesh, and the free adsorbate in a box. The slab has Fermi–Dirac smearing of 0.1 eV.", "the functionals": "Plane-wave PAW DFT, with a dipole correction and Gaussian smearing of 0.2 eV, extrapolated to none. r²SCAN+rVV10 relaxed the slabs at a cutoff of 570 eV with a shifted 2×2 mesh, and their energies are single points with a shifted 3×3 mesh. rev-vdW-DF2 and vdW-DF2 each relaxed the lowest structure and its references again, with no search of its own (so a looser form may be lower in it) and with the slab scaled to its own lattice, at 510 eV (570 for vdW-DF2). The free adsorbate is in a box, at Γ with 0.01 eV of smearing. The DFT code's cutoffs are the middle of a smooth edge, and its single points have its search for lower electronic states. The slab's runs have no spin."}, "known_errors": {"beyond DFT": "This sort of face and adsorbate is unchecked against measurements. In tests of convergence alone, a finer mesh or a higher response cutoff moved the RPA by 0.01 eV (1%) on average.", "the functionals": "This sort of face wasn't checked against measurements. On others r²SCAN+rVV10 mostly bound small adsorbates too strongly, with mean errors of 23% for atoms, radicals and CO on bare metals, 31% for other molecules there and 41% on bare conducting compounds. Against the RPA on its own structures, on Cu, Ru, Mo and TiN, r²SCAN+rVV10 bound molecules more strongly by 0.42 eV on average (44%, in 38 cases), and atoms and radicals by 0.45 eV (12%, in 17). rev-vdW-DF2 did so by 21% and 13%. In 70 random cases, two searches that were at least as thorough as this one differed by over 0.05 eV in five (by up to 1.2 eV, or about 50%), and in a sixth only one of them found a minimum with the molecule whole. So a lower structure is missed in a few per cent or more. In 25 cases, 1.3 to 2 times the area moved the energy by 0.02 eV on average (1%), and 0.19 at most. On ten metallic faces two more held layers moved CO's and O's energies by 0.06 eV on average (2%), and by 0.13 at most."}, "notes": ["θ-TaN has the structure of WC, and isn't the usual hexagonal phase, ε. Barrier films are mostly cubic or amorphous. The full, ordered layer is an idealised ending."], "adsorption_energy_eV": {"RPA": -1.25, "r²SCAN+rVV10": -1.46, "rev-vdW-DF2": -1.13, "vdW-DF2": -0.42}, "agreement": "All the methods agree on the sign.", "structure": {"about": "In Å, from the slab's nearest atom, with z along the outward normal.", "cell_ang": [[10.15, 0.0, 0.0], [-5.075, 8.79, 0.0], [0.0, 0.0, 32.0]], "adsorbate": ["Hf -1.30 0.56 1.78", "Cl 0.90 1.20 2.68", "Cl -1.86 2.79 2.68", "Cl -3.50 -0.03 2.69", "Cl -0.72 -1.64 2.69"], "nearest_atoms_of_the_slab": ["N 0.00 0.00 0.00", "N -2.44 1.41 0.00", "H -4.93 0.00 0.89", "H 0.02 -2.86 0.89", "H -2.88 2.00 0.73", "H 0.73 -0.09 0.73", "H -2.44 4.37 0.89", "H 2.56 1.49 0.89", "H -2.58 -1.66 0.89", "H 0.13 3.05 0.90", "N -2.49 -1.48 -0.11", "N 0.06 -2.94 -0.13", "N -5.02 -0.01 -0.13", "Ta -0.77 1.49 -1.32", "N -2.47 4.40 -0.13", "N 2.61 1.47 -0.13", "N 0.08 2.97 -0.11", "H -5.03 2.96 0.90", "H 2.63 -1.47 0.90", "H -2.47 -4.38 0.90", "H -5.00 -2.92 0.90", "Ta -0.79 -1.45 -1.33", "Ta -3.31 0.00 -1.34"]}, "run_times": ["the RPA on PBEsol's orbitals, in the DFT code, 2 runs (108 to 113 atoms): 184 to 203 s each on one H200.", "the RPA on PBEsol's orbitals, for the free adsorbate, in the DFT code (5 atoms): 23 s on one H100."]}